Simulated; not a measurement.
{"formula": "Sc7Sn", "space_group": "Fm-3m", "property": "orbital make-up of the electronic states", "method": {"name": "r²SCAN, with Löwdin's projections of the states", "program": "our DFT code", "known_error": "In our tests on 61 crystals, our DFT code and VASP agreed within 0.05 eV on a centre and 1 point on a share nine times in ten, but another choice of orbitals often changes a share by 10 to 60% of itself, and typically moves a centre by 0.1 eV, or by 0.3 for an early metal's d and 0.7 for a metal's p."}, "notes": ["Our DFT code projects the states on free atoms' orbitals, made orthogonal by Löwdin's method, and our own script averages over energy, so counts and shares are approximate.", "A shell's centre is the mean energy of the middle 80% of its filled states, over all its element's atoms, and its marks are the means around their 10% and 90% points. Its count includes its share of the bonds, so a formally empty shell has one too.", "Energies are from the Fermi level, and states are counted down to −17 eV. A shell may have gaps between its marks, so its centre is a mean and needn't be a level. Weight in a distant band can pull a mark far out, and the centre too.", "Densities of states are of both spins, and are converged to about 5%, except beside narrow peaks and in dips. Those at the Fermi level are averaged over about 0.1 eV, so beside a steep edge they take in its tail.", "The rest of the states lies in shells that aren't named, such as most elements' outer s, or in no orbital, as between the atoms. Most metals' empty p shells aren't projected on, so their neighbours' counts and shares take in part of that weight.", "The d shell of Sc is wide enough to take in part of the neighbours' states, so its weight in the filled states and at the Fermi level can be too high.", "These states are calculated without spin–orbit coupling, which would split Sn 5p.", "The remaining notes are on the crystal's structure and ground state.", "r²SCAN can give a metal moments that are too large, or that the real one lacks, and can choose the wrong order."], "caution": "The crystal's structure or ground state is in some doubt; see the notes after the results.", "structure": {"cell": {"a": 9.171}, "sites": [["Sc", "4a", 0, 0, 0], ["Sc", "24d", 0, 0.25, 0.25], ["Sn", "4b", 0.5, 0.5, 0.5]], "relaxed_in": "r²SCAN", "starting_structure": "a calculated one from the Alexandria database"}, "values": {"filled_shells": {"Sc 3d": {"electrons_per_atom": 1.9, "centre_eV": -0.87, "lower_mark_eV": -2.5, "upper_mark_eV": -0.2}, "Sn 5s": {"electrons_per_atom": 1.4, "centre_eV": -7.7, "lower_mark_eV": -8.0, "upper_mark_eV": -5.2}, "Sn 5p": {"electrons_per_atom": 3.4, "centre_eV": -2.51, "lower_mark_eV": -4.0, "upper_mark_eV": -0.9}}, "states_at_the_fermi_level_per_eV_per_atom": 0.71, "mean_states_per_eV_per_atom_in_ranges_from_the_fermi_level": {"−1.5 to 0 eV": 1.07, "−0.3 to 0 eV": 1.41, "0 to 0.3 eV": 0.79, "0 to 1.5 eV": 1.37}, "shares_at_the_fermi_level_percent": {"Sc 3d": 91, "Sn 5p": 2, "the rest": 7}, "states_at_the_fermi_level_per_eV_per_atom_of_its_element": {"Sc 3d": 0.73, "Sn 5s": 0.002, "Sn 5p": 0.11}}, "ground_state": {"method": "r²SCAN", "program": "our DFT code", "energy_above_hull_meV_per_atom": 96, "magnetic_order": "antiferromagnetic", "kind_of_order_is_decided_in_this_method": false}, "notes_on_the_results": {"notes": ["Within 1.5 eV of the Fermi level the density of states, per eV and atom and averaged over about 0.1 eV, is highest (1.90) at +0.70 eV. It stays above half of that from +0.23 to +1.48 eV. Within 1.5 eV of the Fermi level it is lowest (0.60) at −1.10 eV.", "The remaining notes are on the crystal's structure and ground state.", "The magnetic order is undecided, since the lowest states are too close to rank with confidence."]}, "run_times": {"this_property": ["Our DFT code, r²SCAN single point with density of states (16 atoms, 144 k-points, 700-point k-mesh for the density of states, spin-polarised): 56 s on 16 vCPUs (AMD EPYC)."]}}